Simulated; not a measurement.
{"formula": "Mn5(SO4)(OH)8", "space_group": "P-1", "property": "band gap", "method": {"name": "HSE06, without phonons or spin–orbit coupling", "program": "dft", "known_error": "In our tests on eight chalcogenides of divalent manganese, HSE06 missed the measured gap by 0.3 eV on average, and was about 1 eV too narrow in the one oxide."}, "notes": ["Whether the gap is direct is judged in the zone of the magnetic cell, which is twice as large as the crystal's primitive cell and folds its bands.", "Excitations within a partly filled d shell can absorb light far below this gap.", "The remaining notes are on the crystal's structure and ground state.", "r²SCAN+U can choose the wrong magnetic order, or give one to a crystal that really has none."], "structure": {"cell": {"a": 7.588, "b": 8.543, "c": 8.516, "alpha": 98.41, "beta": 102.28, "gamma": 100.97}, "sites": [["Mn", "2i", 0.0176, 0.1818, 0.064], ["Mn", "2i", 0.0151, 0.5859, 0.19], ["Mn", "2i", 0.0115, 0.3067, 0.4471], ["Mn", "2i", 0.3204, 1.007, 0.3629], ["Mn", "2i", 0.2987, 0.111, 0.7509], ["H", "2i", 0.0448, 0.9399, 0.4513], ["H", "2i", 0.2728, 0.5752, 0.4859], ["H", "2i", 0.2764, 0.4482, 0.0834], ["H", "2i", 0.2763, 0.7808, 0.1227], ["H", "2i", 0.2797, 0.0409, 0.0171], ["H", "2i", 0.2883, 0.2853, 0.3115], ["H", "2i", 0.2849, 0.4015, 0.7133], ["H", "2i", 0.4465, 0.7424, 0.3884], ["S", "2i", 0.3988, 0.7332, 0.8407], ["O", "2i", 0.1447, 0.548, 0.4257], ["O", "2i", 0.1429, 0.4264, 0.057], ["O", "2i", 0.1485, 0.9232, 0.5297], ["O", "2i", 0.1734, 0.8109, 0.1617], ["O", "2i", 0.1711, 0.0432, 0.9342], ["O", "2i", 0.1837, 0.1978, 0.3065], ["O", "2i", 0.1778, 0.3115, 0.6941], ["O", "2i", 0.1898, 0.6929, 0.7969], ["O", "2i", 0.4629, 0.7371, 0.0182], ["O", "2i", 0.4674, 0.8957, 0.8028], ["O", "2i", 0.463, 0.6085, 0.743], ["O", "2i", 0.4859, 0.1475, 0.5997]], "relaxed_in": "r²SCAN+U (U = 1.7 eV on Mn)", "starting_structure": "a calculated one from the Materials Project"}, "values": {"band_gap_eV": 3.67, "gap_type": "indirect", "least_direct_gap_eV": 3.71, "sizes_of_the_largest_moments_within_atomic_spheres_μB": {"Mn": 4.27}}, "ground_state": {"method": "r²SCAN+U", "program": "dft", "energy_above_hull_meV_per_atom": 3, "band_gap_eV": 2.61, "magnetic_order": "antiferromagnetic"}, "run_times": {"this_property": ["HSE06 single point (104 atoms, 6 k-points, spin-polarised): 45 s on 32 vCPUs (AMD EPYC)."]}}